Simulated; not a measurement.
{"formula": "Ca2ZnAl", "space_group": "Amm2", "property": "plasma frequency and Fermi velocity", "method": {"name": "r²SCAN", "program": "The DFT code and BoltzTraP2 26.3.1", "known_error": "In our tests on 28 metals, its plasma frequencies missed the measured ones by 13% in the median and were mostly too high, most of all in the magnets Fe and FeSn, at 1.7 and 2.6 times the measured."}, "notes": ["BoltzTraP2 interpolated the bands from 808 irreducible k-points. The sums over the Fermi surface are at 300 K, without spin–orbit coupling. The plasma frequency is Drude's, unscreened. All electrons are taken to have one mean free path λ, which isn't calculated. Correlations that make electrons heavier are left out."], "structure": {"cell": {"a": 4.575, "b": 3.984, "c": 11.713}, "sites": [["Ca", "2a", 0, 0, 0], ["Ca", "2b", 0.5, 0, 0.2976], ["Zn", "2a", 0, 0, 0.7063], ["Al", "2b", 0.5, 0, 0.5877]], "relaxed_in": "r²SCAN", "starting_structure": "a calculated one from the Alexandria database"}, "values": {"plasma_frequency_eV": 3.81, "rms_fermi_velocity_1e5_m_per_s": 5.17, "resistivity_times_mean_free_path_1e-16_ohm_m2": 18.9, "lowest_plasma_frequency_eV": 2.53, "highest_plasma_frequency_eV": 5.14, "resistivity_times_mean_free_path_along_best_axis_1e-16_ohm_m2": 11.9, "resistivity_times_mean_free_path_along_worst_axis_1e-16_ohm_m2": 34.1}, "ground_state": {"method": "r²SCAN", "program": "dft", "energy_above_hull_meV_per_atom": 43, "magnetic_order": "none"}, "notes_on_the_results": {"notes": ["The plasma frequency is 5.14 eV along b, 3.28 along a and 2.53 along c, with a root mean square of 3.81. On their own k-mesh, these sums have 0.56 states per eV and atom at the Fermi level.", "The resistivity times λ is 11.9 × 10⁻¹⁶ Ω m² along b, 22.1 along a and 34.1 along c, with a harmonic mean of 18.9."]}, "run_times": {"this_property": ["r²SCAN single point with band energies, 4 runs (4 atoms, 400 k-points): from 16 s (bands at 132 k-points) to 24 s (bands at 320 k-points) on 4 vCPUs (AMD EPYC), summing to 74 s.", "r²SCAN single point with band energies (4 atoms, 400 k-points, bands at 808 k-points): 9 s on 16 vCPUs (AMD EPYC).", "BoltzTraP2, band interpolation and Boltzmann transport, 3 runs (4 atoms, 4 bands): from 7 s (132 irreducible k-points) to 11 s (808 irreducible k-points) on 4 vCPUs (AMD EPYC), summing to 25 s.", "Together these used 9.0 vCPU-minutes."]}}